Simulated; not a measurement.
{"formula": "Li2CaZrS4", "space_group": "P2/m", "property": "band gap", "method": {"name": "HSE06, without phonons or spin–orbit coupling, but for the values that name the coupling", "program": "dft", "known_error": "In our tests on 150 semiconductors to which it gave 1 to 4 eV, HSE06 missed the measured gap by 0.3 eV on average, and was up to about 1 eV too narrow in ionic ones."}, "notes": ["HSE06's band edges were sought on its k-mesh, at points where the ground state's bands lie at or near their edges, and where its own levels pointed to a narrower gap. So a place that symmetry doesn't fix is usually taken from those bands, and is only rough.", "Coordinates of k are in the reciprocal axes of the conventional cell."], "structure": {"cell": {"a": 6.477, "b": 3.803, "c": 6.682, "beta": 109.39}, "sites": [["Li", "1a", 0, 0, 0], ["Li", "1f", 0, 0.5, 0.5], ["Ca", "1e", 0.5, 0.5, 0], ["Zr", "1g", 0.5, 0, 0.5], ["S", "2m", 0.2529, 0, 0.7274], ["S", "2n", 0.2562, 0.5, 0.2697]], "relaxed_in": "r²SCAN", "starting_structure": "a calculated one from the Alexandria database"}, "values": {"band_gap_eV": 1.85, "gap_type": "indirect, but nearly direct", "valence_top_at": "near k = (0, 0.12, 0)", "conduction_bottom_at": "Γ", "least_direct_gap_eV": 1.87, "least_direct_gap_at": "Γ", "band_gap_with_spin_orbit_eV": 1.84}, "ground_state": {"method": "r²SCAN", "program": "dft", "energy_above_hull_meV_per_atom": 50, "band_gap_eV": 1.31, "magnetic_order": "none"}, "notes_on_the_results": {"notes": ["At their nearest, the two edges' k-points lie 0.21 Å⁻¹ apart.", "The gap with spin–orbit coupling is HSE06's, less the 0.01 eV that the coupling takes from the gap in r²SCAN on this structure."]}, "run_times": {"this_property": ["HSE06 single point with band energies (8 atoms, 96 k-points, bands at 3 k-points): 6 s on 16 vCPUs (AMD EPYC).", "r²SCAN+SOC single point with band energies (8 atoms, 54 k-points, with a search for the band edges over many further k-points): 4 s on 16 vCPUs (AMD EPYC).", "Together these used 2.7 vCPU-minutes.", "Of these, the runs added for a study of the band edges with spin–orbit coupling (methods run: r²SCAN+SOC) used 64 vCPU-seconds.", "A calculation may also rest on runs that weren't added for it."]}}